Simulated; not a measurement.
{"formula": "InGaP2", "space_group": "R3m", "property": "point defect", "of": {"defect": "O on P's site", "site": ["P", "3a", 0, 0, 0.6187]}, "method": {"name": "HSE06 supercell at one k-point, with the atoms held where r²SCAN left them after a search in PBEsol, and corrected for its size", "program": "VASP 6.6.1, with our DFT code for the band gap and the permittivities, and pydefect 0.10.1 for the correction", "known_error": "Twenty donors' levels were 0.13 eV from measured ones on average, but the eight deeper than 0.1 eV were 0.3 off and the worst 1.2."}, "notes": ["Only the nearest neighbours are listed, so longer bonds may be left out."], "caution": "Some of these results are doubtful; see the notes after them.", "values": {"host_band_gap_eV": 1.49, "stable_charges": [1, 0, -1], "transition_levels": [{"charges": "+1/0", "above_valence_band_eV": 1.22, "below_conduction_band_eV": 0.27}, {"charges": "0/-1", "above_valence_band_eV": 1.27, "below_conduction_band_eV": 0.21}]}, "structure": {"cell": {"a": 4.014, "c": 19.761}, "sites": [["In", "3a", 0, 0, 0], ["Ga", "3a", 0, 0, 0.4997], ["P", "3a", 0, 0, 0.1293], ["P", "3a", 0, 0, 0.6187]], "relaxed_in": "r²SCAN", "starting_structure": "a calculated one from the Materials Project"}, "ground_state": {"method": "r²SCAN", "program": "our DFT code", "energy_above_hull_meV_per_atom": 42, "magnetic_order": "none"}, "notes_on_the_results": {"notes": ["Charges from +1 to −3 were calculated, in a supercell of 48 atoms whose images lie 10.6 Å apart. There, at one mean-value k-point, away from Γ, VASP relaxed 20 defect structures with PBEsol, and then, with r²SCAN, the best at each charge that the defect held. A relaxation stops, often at its first step in the second functional, once it is predicted to gain under 4 meV more in the first or 8 meV in the second, and that gain is counted. One that runs out of steps may have up to 50 meV left. The size correction (after Kumagai and Oba) uses a static permittivity of 12.2 to 12.4 by axis. Of two sites it is on the one that is lowest at a charge of +1, by 1.44 eV in PBEsol. Its other charges were started only there, and on another site its levels may differ.", "VASP then ran HSE06 on three of the defect's structures and on the perfect cell, with the atoms held. Those are the states that were stable in r²SCAN or might become so, and the hybrid hasn't tested any other charge. The valence-band top is the perfect cell's highest level, moved by r²SCAN's step from its k-point to the true top, and the gap of 1.5 eV is HSE06's by our DFT code.", "As the Fermi level rises through the gap, the defect's charge goes from +1 to 0, then −1. (+1/0) lies 1.22 eV above the valence-band top and 0.27 eV below the conduction-band bottom. (0/−1) lies 1.27 eV above the valence-band top and 0.21 eV below the conduction-band bottom.", "Counting from the valence-band top, the study from r²SCAN's energies, in the same gap, has (+1/0) at 1.17 eV; (0/−1) at 1.21 eV.", "At a charge of +1, it has 1 Ga at 2.08 Å and 3 In at 2.32 Å, where P had 1 Ga at 2.35 Å and 3 In at 2.50 Å. At a charge of 0, with one unpaired electron and 53% of the atoms' spin on three In, one O and one Ga, it has 1 Ga at 2.00 Å and 3 In at 2.30 Å, where P had 1 Ga at 2.35 Å and 3 In at 2.50 Å. At a charge of −1, it has 1 Ga at 1.91 Å and 3 In at 2.24 to 2.37 Å, where P had 1 Ga at 2.35 Å and 3 In at 2.50 Å, and lies 0.5 Å off the site.", "The charge 0 is stable by only 0.03 eV, which is within this method's error, so it may not be stable at all.", "The remaining notes are on the crystal's structure and ground state.", "Another structure of this formula, one from Alexandria in space group I-42d, lies 30 meV per atom below the crystal.", "At its size, the gap in r²SCAN is typically 20 to 40% too narrow, by our tests, and can be under half the real one."]}, "run_times": {"this_property": ["Our DFT code, r²SCAN single point (4 atoms, 108 k-points): 6 s on 4 vCPUs (AMD EPYC).", "Our DFT code, HSE06 single point with band energies (4 atoms, 196 k-points, bands at 1 k-point): 26 s on 16 vCPUs (AMD EPYC).", "Our DFT code, r²SCAN single point with band energies (4 atoms, 196 k-points, bands at 4 k-points): 5 s on 4 vCPUs (AMD EPYC).", "Our DFT code, r²SCAN DFPT Γ-point phonons, permittivity and Born charges with their ground state (4 atoms, 256 k-points, 864-point k-mesh for the density and further k-points of its own for the field's response): 25 s on 16 vCPUs (AMD EPYC).", "pydefect, finite-size charge corrections, 23 runs: 2 to 3 s each on 4 vCPUs, summing to 62 s.", "Its runs, timed or not, include those on the perfect crystal, and the semilocal search for the defect's structures."]}}